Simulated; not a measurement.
{"formula": "HfSnSi2O7", "space_group": "C2", "property": "point defect", "of": {"defect": "Hf on Si's site"}, "method": {"name": "HSE06 supercell at one k-point, with the atoms held where r²SCAN left them after a search in PBEsol, and corrected for its size", "program": "VASP 6.6.1, with our DFT code for the band gap and the permittivities, and pydefect 0.10.1 for the correction"}, "notes": ["Charges from +2 to −2 were calculated, in a supercell of 88 atoms whose images lie 10.6 Å apart. There, at one mean-value k-point, away from Γ, VASP relaxed 19 defect structures with PBEsol, and then, with r²SCAN, the best at each charge that the defect held. A relaxation stops, often at its first step in the second functional, once it is predicted to gain under 4 meV more in the first or 8 meV in the second, and that gain is counted. One that runs out of steps may have up to 50 meV left. The size correction (after Kumagai and Oba) uses a static permittivity of 11 to 68 by axis.", "Where Hf has a partly filled d or f shell, its levels are less sure, since its structures and spins come from semilocal functionals, and a hybrid too can misplace such a shell.", "An electron that might trap itself beside it wasn't sought. This Hf has no valence electron left to give once the defect's charge is 0, so at +2 the further holes are on the host's atoms. Only the nearest neighbours are listed, so longer bonds may be left out.", "The remaining notes are on the crystal's structure and ground state.", "The gap in r²SCAN is typically 20 to 30% too narrow, by our tests."], "caution": "Some of these results are doubtful; see the notes after them.", "values": {"host_band_gap_eV": 4.16, "stable_charges": null, "transition_levels": [{"charges": "+2/0", "above_valence_band_eV": null, "below_conduction_band_eV": null}, {"charges": "0/-2", "above_valence_band_eV": 3.11, "below_conduction_band_eV": 1.05}]}, "structure": {"cell": {"a": 7.013, "b": 8.667, "c": 4.661, "beta": 100.49}, "sites": [["Hf", "2a", 0, 0, 0], ["Sn", "2a", 0, 0.3931, 0], ["Si", "4c", 0.2111, 0.6812, 0.428], ["O", "2b", 0, 0.6268, 0.5], ["O", "4c", 0.1373, 0.1926, 0.2632], ["O", "4c", 0.1808, 0.8404, 0.2381], ["O", "4c", 0.2081, 0.0447, 0.7575]], "relaxed_in": "r²SCAN", "starting_structure": "a calculated one from the Open Quantum Materials Database"}, "ground_state": {"method": "r²SCAN", "program": "our DFT code", "energy_above_hull_meV_per_atom": 97, "magnetic_order": "none"}, "notes_on_the_results": {"notes": ["VASP then ran HSE06 on six of the defect's structures and on the perfect cell, with the atoms held. Those are the states that were stable in r²SCAN or might become so, with any other spin that lay lowest in PBEsol but that neither of the two could hold, and the hybrid hasn't tested any other charge. The valence-band top is the perfect cell's highest level, moved by r²SCAN's step from its k-point to the true top, and the gap of 4.2 eV is HSE06's by our DFT code. These values leave out spin–orbit coupling, which narrows the ground state's gap by 0.04 eV.", "The study in r²SCAN has these doubts. A hole traps itself beside it by 1.22 eV, and in the perfect crystal by 1.29 eV, so the defect hardly binds it, and the energy and levels at a charge of +1 aren't counted. Whether a charge more positive than 0 is stable isn't known, since that turns on an energy that this method can't give. The hybrid ran only on its structures, so a level beside a charge of +1 isn't settled here either.", "As the Fermi level rises through the gap, the defect's charge seems to go from +2 to 0, then −2. (+2/0) isn't settled, and came out 1.12 eV above the valence-band top and 3.04 eV below the conduction-band bottom. It takes more than one electron at once (negative U), and there the charge +1 lies 0.30 eV higher. (0/−2) lies 3.11 eV above the valence-band top and 1.05 eV below the conduction-band bottom. It takes more than one electron at once, but there the charge −1 lies 0.09 eV higher, so near that a negative U isn't shown.", "Counting from the valence-band top, the study from r²SCAN's energies, in the same gap, has (+2/+1) at 1.04 eV; (+1/0) at 1.22 eV; (0/−2) at 3.03 eV. That study's energy at a charge of +1 isn't plain r²SCAN's, whose self-interaction tends to spread a carrier. The trapped hole's energy is taken from its orbital, as calculated in the same structure without that carrier. Not all of that study's levels are settled.", "At a charge of 0, it has 4 O at 1.91 to 1.95 Å, where Si had 4 O at 1.63 Å. At a charge of −2, it has 4 O at 1.93 to 1.98 Å, where Si had 4 O at 1.63 Å, and lies 0.5 Å off the site, and 2 Sn atoms have moved 0.7 to 0.9 Å off their sites. At a charge of +2, it has 4 O at 1.90 to 1.96 Å, where Si had 4 O at 1.63 Å.", "With self-interaction taken out, the study in r²SCAN traps a hole 1.22 eV from the valence-band top, at a charge of +1. Methods can differ by half an eV or more on such a carrier, even on one structure.", "In the study in r²SCAN, the last electron at a charge of −2 is bound hardly more deeply, if at all, than one that traps itself in the perfect crystal, which gains 1.31 eV with its self-interaction avoided. So it may belong or pass to the host, and that charge may not be stable. HSE06 often makes so wide a gap too narrow, by a few tenths of an eV or, in the widest, by over 2 eV, so levels may lie further from one edge or both than is given, and one just inside the true gap may be missed."], "on_the_method": {"known_error": "This sort of defect wasn't checked systematically, but donors' levels deeper than 0.1 eV were 0.3 eV from measured ones on average, and anion vacancies' 0.5 eV."}}, "run_times": {"this_property": ["Our DFT code, r²SCAN single point (11 atoms, 75 k-points): 14 s on 4 vCPUs (Intel Xeon).", "Our DFT code, HSE06 single point (11 atoms, 36 k-points): 23 s on 16 vCPUs (AMD EPYC).", "Our DFT code, r²SCAN single point with band energies (11 atoms, 196 k-points, bands at 4 k-points): 20 s on 4 vCPUs (Intel Xeon).", "Our DFT code, r²SCAN DFPT Γ-point phonons, permittivity and Born charges with their ground state (11 atoms, 75 k-points, further k-points of its own for the field's response): 23 s on 16 vCPUs (AMD EPYC).", "pydefect, finite-size charge corrections, 37 runs: 2 to 4 s each on 4 vCPUs, summing to 1.7 min.", "Its runs, timed or not, include those on the perfect crystal, and the semilocal search for the defect's structures."]}}